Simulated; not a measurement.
{"formula": "Tl3Re2NBr10", "space_group": "I4/mmm", "property": "relaxed structure and formation energy", "method": {"name": "r²SCAN+rVV10", "program": "our DFT code"}, "notes": ["A learned potential took the relaxation's first steps, and DFT finished it. No distortion of lower symmetry was looked for, except any that an order of spins or orbitals brings, so the crystal may be unstable against one.", "The values with spin–orbit coupling rest on a further run, with no atom moved and the spins started along c. All the others leave it out. In our tests on six compounds, our DFT code and VASP differed by 0.01 eV per atom on average in the coupling's effect on the formation energy.", "The hull is built from a list of measured and predicted phases of these elements, in the same method. Most of those were relaxed by a learned potential and then loosely by DFT, which in a few left the potential's cell as it was.", "In our tests the cohesive energies of 22 transition metals missed by 0.4 eV per atom on average, and a compound carries its elements' errors in proportion.", "Without spin–orbit coupling, which lowers free atoms of Tl, Pb, Bi and Po, the cohesive energy is too high.", "A label such as Tl1 counts that element's sites, in the structure's order.", "Our list of phases has no other structure of this formula, so none was compared.", "Its gap is called direct or indirect in the zone of the magnetic cell, which is twice as large as the crystal's primitive cell and folds its bands.", "Without a U, the gap in r²SCAN+rVV10 of a compound with moments on an open d shell can be several times too narrow.", "With spin–orbit coupling a gap in r²SCAN+rVV10 is usually too narrow, so it needn't be nearer the real one than the gap without.", "The magnetic orders were compared without spin–orbit coupling, which is strong on Re, and can change which is lowest.", "r²SCAN+rVV10 can choose the wrong magnetic order, or give one to a crystal that really has none."], "caution": "Some of these results are doubtful; see the notes after them.", "values": {"formation_energy_eV_per_atom": -0.642, "energy_above_hull_meV_per_atom": 10, "cohesive_energy_eV_per_atom": 3.31, "band_gap_eV": 0.97, "gap_is_direct": true, "least_direct_gap_eV": 0.97, "density_g_per_cm3": 6.26, "volume_Å3_per_atom": 29.82, "magnetic_order": "antiferromagnetic", "kind_of_order_is_decided_in_this_method": true, "net_moment_μB_per_formula_unit": 0.0, "formation_energy_with_spin_orbit_eV_per_atom": -0.599, "band_gap_with_spin_orbit_eV": 0.76, "dimensions_of_bonding": 3, "is_polar": false, "nearest_neighbours_Å": {"Re–N": 1.8, "Re–Br": 2.5, "Tl–Br": 3.33}, "neighbours": {"Tl1": "8 Br at 3.33 Å [TlBr₈ cube]", "Tl2": "12 Br (8 at 3.59 and 4 at 3.66 Å) [TlBr₁₂ cuboctahedron]", "Re": "1 N at 1.80 Å and 5 Br (4 at 2.50 and 1 at 2.63 Å) [ReNBr₅ octahedron, uneven bonds, angles 86 to 94°]", "N": "2 Re at 1.80 Å (180° apart)", "Br1": "1 Re at 2.63 Å and 4 Tl at 3.66 Å", "Br2": "1 Re at 2.50 Å and 3 Tl (1 at 3.33 and 2 at 3.59 Å)"}, "shortest_distances_of_other_pairs_Å": {"Re–Re": 3.59}, "lowest_mixture_of_other_formulas": [{"formula": "Tl2ReBr6", "space_group": "Fm-3m", "share_of_atoms": 0.844, "formation_energy_eV_per_atom": -0.724, "structure_is_from": "our own calculations"}, {"formula": "ReBr3", "space_group": "R-3m", "share_of_atoms": 0.083, "formation_energy_eV_per_atom": -0.439, "structure_is_by_analogy": true}, {"formula": "N2", "space_group": "P4_2/mnm", "share_of_atoms": 0.059, "formation_energy_eV_per_atom": -0.047, "structure_is_from": "the Materials Project"}, {"formula": "Re3N", "space_group": "P-6m2", "share_of_atoms": 0.014, "formation_energy_eV_per_atom": -0.141, "structure_is_from": "the Materials Project"}], "energy_above_that_mixture_meV_per_atom": 10}, "structure": {"cell": {"a": 7.311, "c": 17.854}, "sites": [["Tl", "2a", 0, 0, 0], ["Tl", "4d", 0, 0.5, 0.25], ["Re", "4e", 0, 0, 0.3994], ["N", "2b", 0, 0, 0.5], ["Br", "4e", 0, 0, 0.2523], ["Br", "16m", 0.2413, 0.2413, 0.3892]], "relaxed_in": "r²SCAN+rVV10", "before_relaxation": {"source": "a calculated one, made by putting other elements into a structure from the Materials Project or the Crystallography Open Database and relaxing it with the learned potential PET-OMat", "space_group": "I4/mmm", "cell": {"a": 7.452, "c": 18.702}, "sites": [["Tl", "2a", 0, 0, 0], ["Tl", "4d", 0, 0.5, 0.25], ["Re", "4e", 0, 0, 0.4033], ["N", "2b", 0, 0, 0.5], ["Br", "4e", 0, 0, 0.2588], ["Br", "16m", 0.238, 0.238, 0.3908]]}}, "notes_on_the_results": {"notes": ["Through its 8 Br, Tl1 shares edges with 8 Tl, and corners with 8 Re. Through its 12 Br, Tl2 shares faces with 4 Tl and 4 Re, edges with 4 Tl, and corners with 4 Tl. Through its 1 N and 5 Br, Re shares faces with 4 Tl, and corners with 4 Tl and 1 Re (Re–N–Re 180°).", "The formation energy is relative to hcp Tl, hcp Re, N₂ molecules and solid Br₂.", "Its band edges weren't searched for again with spin–orbit coupling, so its gap with that may be too wide."], "on_the_method": {"known_error": "On compounds with a large volume per atom in our tests, it missed measured formation enthalpies by 0.06 eV per atom and volumes by 1.7% on average. Its competing phases and elements may have used any of our builds. Put on one zero, their energies agreed within 0.13 meV per atom in nine of ten, but about one magnetic run in fifty ended in another state."}}, "run_times": {"relaxation_and_ground_state": ["Our DFT code, r²SCAN+rVV10 single point, 9 runs: from 12 s (16 atoms, 32 k-points, light settings) to 58 s (16 atoms, 32 k-points, spin-polarised, light settings) on 4 vCPUs, summing to 3.4 min.", "Our DFT code, r²SCAN+rVV10 single point, 2 runs (spin-polarised, light settings): 10 s (32 atoms, 32 k-points) and 13 s (16 atoms, 4×4×4 k-mesh) on 16 vCPUs.", "Our DFT code, r²SCAN+rVV10 single point (32 atoms, 32 k-points, spin-polarised, light settings): 4 s on one H100 GPU.", "Our DFT code, r²SCAN+rVV10 relaxation (16 atoms, 36 k-points, spin-polarised, 6 steps): 12 s on 16 vCPUs (AMD EPYC).", "Our DFT code, r²SCAN+rVV10 relaxation, 2 runs (16 atoms, spin-polarised, 2 steps): 17 s (36 k-points) and 30 s (75 k-points) on 4 vCPUs.", "Our DFT code, r²SCAN+rVV10 relaxation, 3 runs (spin-polarised): from 3 s (16 atoms, 75 k-points, 2 steps) to 5 s (32 atoms, 64 k-points, 4 steps) on one H100 GPU, summing to 11 s.", "Our DFT code, r²SCAN+rVV10 single point with band energies, 2 runs (32 atoms, 64 k-points, spin-polarised): 4 s (bands at 14 k-points) and 4 s (bands at 32 k-points) on one H100 GPU.", "Our DFT code, r²SCAN+rVV10 single point with band energies (32 atoms, 16 k-points, bands at 8 k-points, spin-polarised): 33 s on 16 vCPUs (Intel Xeon).", "Our DFT code, r²SCAN+rVV10+SOC single point with band energies (32 atoms, 16 k-points, bands at 8 k-points): 4.7 min on 16 vCPUs (AMD EPYC).", "Together these used 1.8 vCPU-hours and 23 s of an H100."]}}